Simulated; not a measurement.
{"formula": "SnHPO4", "space_group": "P2_1/c", "property": "point defect", "of": {"defect": "N on O's site", "site": ["O", "4e", 0.4878, 0.0805, 0.7699]}, "method": {"name": "r²SCAN+rVV10 supercell at one k-point, searched from several starting structures in PBEsol, relaxed in VASP, given its energies by single points in our DFT code, corrected for its size, and set against HSE06's band edges", "program": "VASP 6.6.1 for the supercells' structures, with our DFT code for their energies, our DFT code for the band edges and the permittivity, and pydefect 0.10.1 for the correction", "known_error": "Twenty-four acceptors' levels were 0.26 eV from measured ones on average, and mostly too deep, and localised holes were up to 0.8 eV too deep; formation energies were 0.5 eV off for Schottky and Frenkel pairs, nearly all in halides, and a like calculation of neutral oxygen vacancies was 0.8 eV off. All those tests but the oxygen vacancies' had VASP's energies for the supercells, and not our DFT code's. The cells weren't relaxed again in our DFT code, which would usually change the energies only slightly. A capture's relaxation and emission peak are more sensitive to that."}, "notes": ["Charges from +1 to −3 were calculated, in a supercell of 112 atoms whose images lie 10.1 Å apart. There, at one mean-value k-point, away from Γ, VASP relaxed 17 defect structures with PBEsol, and then, with r²SCAN+rVV10, the best at each charge that the defect held. A relaxation stops, often at its first step in the second functional, once it is predicted to gain under 4 meV more in the first or 8 meV in the second, and that gain is counted. One that runs out of steps may have up to 50 meV left. The size correction (after Kumagai and Oba) uses a static permittivity of 10 to 44 by axis. Of three sites it is on the one that is lowest at a charge of −1, by 0.01 and 0.22 eV in PBEsol. Its other charges were started only there, and on another site its levels may differ. Of the four sites that O has, only three were calculated.", "The remaining notes are on the crystal's structure and ground state.", "The gap in r²SCAN+rVV10 is typically 20 to 30% too narrow, by our tests."], "caution": "Some of these results are doubtful; see the notes after them.", "structure": {"cell": {"a": 4.595, "b": 13.431, "c": 5.753, "beta": 98.37}, "sites": [["Sn", "4e", 0.0609, 0.1552, 0.119], ["H", "4e", 0.4118, 0.0131, 0.7093], ["P", "4e", 0.4184, 0.6506, 0.9251], ["O", "4e", 0.186, 0.7183, 0.7864], ["O", "4e", 0.3127, 0.2135, 0.4658], ["O", "4e", 0.3039, 0.59, 0.1151], ["O", "4e", 0.4878, 0.0805, 0.7699]], "relaxed_in": "r²SCAN+rVV10", "starting_structure": "a measured one from the Crystallography Open Database"}, "values": {"host_band_gap_eV": 4.45, "stable_charges": [0, -1], "further_charges_may_be_stable": true, "transition_levels": [{"charges": "0/-1", "above_valence_band_eV": 1.48, "below_conduction_band_eV": 2.97, "kind": "hole localised at the defect"}], "formation_energy_with_fermi_level_at_valence_band_top_eV": {"0": 1.77, "-1": 3.25}, "formation_energy_with_fermi_level_in_mid_gap_eV": 1.02, "growth_for_these_energies": {"chemical_potentials_from_elements_at_0_K_eV": {"N": -1.28, "O": -3.12}, "in_equilibrium_with": ["solid Sn₃(PO₄)₂ from the Materials Project", "solid Sn₂P₂O₇ from the Materials Project", "solid SnPO₄ (structure by analogy)", "solid (NH₄)₂HPO₄ from the Materials Project"]}, "unpaired_electrons": {"0": 1, "-1": 0}, "capture_of_a_carrier": {"charge_before": 0, "captures": "electron", "zero_phonon_line_eV": 2.97, "relaxation_energy_eV": 1.5, "mean_phonon_energy_meV": 73, "huang_rhys_factor": null, "classical_barrier_to_nonradiative_capture_eV": 0.36, "emission_peak_if_radiative_eV": 1.47, "emission_width_at_300_K_eV": 0.83}}, "ground_state": {"method": "r²SCAN+rVV10", "program": "our DFT code", "energy_above_hull_meV_per_atom": 0, "magnetic_order": "none"}, "notes_on_the_results": {"notes": ["Aligned by the mean electrostatic potential, HSE06's valence-band top lies 0.41 eV below r²SCAN+rVV10's, and its conduction-band bottom 0.34 eV above r²SCAN+rVV10's, whose gap is 3.70 eV with the supercell's settings. These values leave out spin–orbit coupling, which narrows the ground state's gap by 0.03 eV. Unless it is said below, a deep level stays put while those edges move, so its depth changes by that edge's shift.", "The formation energies and levels are from single points in our DFT code with r²SCAN+rVV10, at the same k-point, on the structures that VASP relaxed: the perfect cell's and the defect's at charges of +1, 0 and −1, and also as the trapped hole distorts it. The elements' energies are our DFT code's too, as the chemical potentials are. The structures, the spins, the orbitals that decide which states count and the relaxation that follows a capture are VASP's. So are r²SCAN's own gap and band edges above, and the energy by which the perfect crystal traps a carrier, which therefore compares only roughly with the energies here.", "At the level (0/−1) the hole is localised on a single Sn (one with 1 N and 4 O neighbours). Its energy is taken from the orbital that it empties, in the distorted cell with that orbital filled, since r²SCAN would spread it out, and moves with the valence-band top from r²SCAN to HSE06. It isn't known whether the defect can turn positive, since no starting structure put a second hole into the first one's distortion.", "At a charge of −1, it has 1 H at 1.03 Å, where O had 1 H at 1.01 Å, and lies 0.5 Å off the site. At a charge of 0 the defect has the localised hole. 51% of its orbital is on one Sn, with 16% on one N and 13% in all on two O nearby. The Sn's 4 bonds to O, of 2.27 to 2.53 Å, shorten by between 0.08 and 0.27 Å, and its bond to N, of 2.48 Å, shortens by 0.24 Å. The Sn moves 0.27 Å relative to those neighbours.", "By these energies the crystal can't form from H₂ and O₂ at 1000 K and 1 bar (−0.71 eV for H and −1.10 eV for O), so the growth that needs the least of those gases is taken, whether or not it is the best.", "At a charge of 0 the defect can capture an electron from the conduction-band bottom, which frees 2.97 eV. The atoms then move, by 5.4 amu^½ Å in mass-weighted distance, and give 1.50 eV to phonons, so the emission peaks at 1.47 eV. Of that relaxation, 0.41 eV is the correction for the cell's size, mostly for the ions' polarisation beyond it. The motion and its forces are only those within the cell. By the forces that set off that motion, the phonons' mean energy is 73 meV, and so the Huang–Rhys factor is 21. That makes the band 0.78 eV wide at half its height in the cold, and 0.83 eV at 300 K. The two states' parabolas cross 0.36 eV up, which is the classical barrier to capture without light. Any error in HSE06's gap passes into these energies. Stiff modes rule the phonons' mean energy, and far softer ones the atoms' motion, so that Huang–Rhys factor can't be trusted. The electron is taken from its band's edge, though by this method it first traps itself in this crystal, by 0.52 eV, which would lower the zero-phonon line by as much. In our tests in GaN, this method's emission peaks were 0.15 to 0.9 eV too low.", "At a charge of +1, r²SCAN+rVV10's own state would be stable. It is left out, since this method can't put a further hole's energy on the same footing as the trapped first one's, so the defect may well turn positive.", "These further numbers aren't settled. A state at a charge of +1 isn't counted, since this method can't put a further, loosely held hole on the same footing as the trapped first one. If it is counted, then by r²SCAN+rVV10's own states, at +1, 0 and −1, without the trapped one, (+1/−1) lies 1.06 eV above the valence-band top.", "By this method a hole also traps itself in the perfect crystal, by 0.87 eV, so no more than the rest of its depth binds it to the defect.", "With the Fermi level less than 1.20 eV below the conduction-band bottom its energy is below zero, so it would form until it had pushed the Fermi level back.", "Only the nearest neighbours are listed, so longer bonds may be left out. HSE06 often makes so wide a gap too narrow, by a few tenths of an eV or, in the widest, by over 2 eV, so levels may lie further from one edge or both than is given, and one just inside the true gap may be missed. The edges' error also passes into the formation energies of charged states, and of those with a shallow or localised carrier."]}, "run_times": {"this_property": ["Our DFT code, r²SCAN single point (28 atoms, 30 k-points): 19 s on 4 vCPUs (AMD EPYC).", "Our DFT code, r²SCAN single point (28 atoms, 112 k-points): 16 s on 16 vCPUs (AMD EPYC).", "Our DFT code, r²SCAN single point with band energies, 2 runs (28 atoms, 30 k-points): 16 s (bands at 72 k-points) and 17 s (bands at 17 k-points) on 16 vCPUs.", "Our DFT code, HSE06 single point (28 atoms, 16 k-points): 72 s on 16 vCPUs (AMD EPYC).", "Our DFT code, r²SCAN single point with band energies (28 atoms, 72 k-points, bands at 4 k-points): 16 s on 16 vCPUs (AMD EPYC).", "Our DFT code, r²SCAN DFPT Γ-point phonons, permittivity and Born charges with their ground state (28 atoms, 30 k-points, further k-points of its own for the field's response): 73 s on 16 vCPUs (AMD EPYC).", "pydefect, finite-size charge corrections, 30 runs: 2 to 7 s each on 4 vCPUs (AMD EPYC), summing to 1.8 min.", "Our DFT code, r²SCAN+rVV10 single point, 5 runs (112 atoms, 1 k-point): from 84 s (charged cell) to 2.5 min (spin-polarised) on 4 vCPUs (Intel Xeon), summing to 8.6 min.", "Our DFT code, r²SCAN+rVV10 single point with band energies, 2 runs (28 atoms, 72 k-points): 74 s (bands at 14 k-points) and 75 s (bands at 4 k-points) on 4 vCPUs (Intel Xeon).", "Its runs, timed or not, include those on the perfect crystal, and any on an element, but not those behind its hull of competing phases."]}}